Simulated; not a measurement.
{"formula": "W7MoSe16", "space_group": "P-6m2", "property": "core-level binding energy in X-ray photoemission", "of": {"line": "Se 3d5/2"}, "method": {"name": "HSE06 without the valence electrons' spin–orbit coupling, with a core electron taken out of one atom in a supercell of 72 atoms, and the valence electrons relaxed (ΔSCF)", "program": "dft", "known_error": "In our tests without moments, this calculation in HSE06 put 15 measured lines of elements past Ti too low by 0.4 to 2.8 eV, so only differences between one element's crystals should be set against measurements."}, "notes": ["The hole leaves the supercell charged. The DFT code adds 0.14 eV for its periodic images, with the electrons' permittivity of 6.4 to 14.6 that it gives in r²SCAN.", "Counted from the valence band's top, an energy tells as much of that top as of the atom's charge, and a spectrum that is counted from the Fermi level would lie higher.", "The sites of Se are numbered as the structure lists them, and a value without a site is the mean over its atoms.", "The energies are the calculation's own, with no measured line to set their scale. In the supercell, the DFT code's search for a lower state of the electrons was off. Satellites, vibrations and surfaces are left out."], "caution": "The crystal's structure or ground state is in some doubt; see the notes after the results.", "structure": {"cell": {"a": 6.602, "c": 13.143}, "sites": [["W", "1a", 0, 0, 0], ["W", "3j", 0.5, 0.5, 0], ["W", "3k", 0.8327, 0.1673, 0.5], ["Mo", "1d", "1/3", "2/3", 0.5], ["Se", "2g", 0, 0, 0.3737], ["Se", "2h", "1/3", "2/3", 0.1267], ["Se", "6n", 0.5001, 0.4999, 0.3734], ["Se", "6n", 0.8333, 0.1667, 0.1267]], "relaxed_in": "r²SCAN+rVV10", "starting_structure": "an ordered model of a disordered alloy, made by putting other elements into a structure from the Materials Project or the Crystallography Open Database and relaxing it with the learned potential PET-OMat"}, "values": {"binding_energy_from_the_valence_band_top_eV": 53.46, "binding_energy_from_the_valence_band_top_by_site_eV": {"Se1": 53.49, "Se2": 53.48, "Se3": 53.44, "Se4": 53.48}, "counted_from": "the valence band's top"}, "ground_state": {"method": "r²SCAN+rVV10", "program": "dft", "energy_above_hull_meV_per_atom": 0, "magnetic_order": "none"}, "notes_on_the_results": {"notes": ["The same calculation in plain r²SCAN gives a mean of 54.60 eV. Part of that difference is the core's own, and alike in all of the element's crystals.", "The remaining notes are on the crystal's structure and ground state.", "At its size, the gap in r²SCAN+rVV10 is typically 20 to 40% too narrow, by our tests, and can be under half the real one."]}, "run_times": {"this_property": ["HSE06 single point (24 atoms, 24 k-points): 63 s on 16 vCPUs (AMD EPYC).", "r²SCAN DFPT permittivity and Born charges with their ground state (24 atoms, 81 k-points, further k-points of its own for the field's response): 64 s on 16 vCPUs (AMD EPYC).", "pydefect, image-charge correction: 2 s on 4 vCPUs (AMD EPYC).", "HSE06 ΔSCF core-level binding energy from a ground state and a spin-polarised core-hole run, 4 runs (72 atoms, 2×2×2 k-mesh): 42 min to 1.7 h each on 32 vCPUs, summing to 4.7 h.", "r²SCAN+rVV10 single point (24 atoms, 24 k-points): 23 s on 4 vCPUs (AMD EPYC).", "r²SCAN single point (24 atoms, 24 k-points): 16 s on 4 vCPUs (AMD EPYC).", "r²SCAN ΔSCF core-level binding energy from a ground state and a spin-polarised core-hole run, 4 runs (72 atoms, 2×2×2 k-mesh): 2.9 to 4.6 min each on 16 vCPUs (AMD EPYC), summing to 15 min.", "Together these used 154 vCPU-hours."]}}